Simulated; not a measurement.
{"formula": "C22H28Cd2Cl2N4O6", "space_group": "P-1", "property": "spin–orbit splittings at the band edges", "method": {"name": "r²SCAN with spin–orbit coupling", "program": "dft", "known_error": "In our tests on 11 semiconductors with no atom heavier than tellurium, r²SCAN's split-off energies were typically 5% under the measured ones (in Carrier and Wei, arXiv:cond-mat/0403409), while its gaps are usually too narrow, and its spin splittings have had only one test against measurement (Sakano et al., arXiv:1205.3005)."}, "notes": ["The bands, and so the gap, were made self-consistent with spin–orbit coupling, with no atom moved.", "The crystal has an inversion, which with time reversal keeps every level twofold, so no band's spins are split.", "Coordinates of k are in the reciprocal axes of the conventional cell.", "The remaining notes are on the crystal's structure and ground state.", "The gap in r²SCAN+rVV10 is typically 20 to 30% too narrow, by our tests."], "structure": {"cell": {"a": 7.177, "b": 9.408, "c": 10.245, "alpha": 98.9, "beta": 98.25, "gamma": 90.66}, "sites": [["N", "2i", 0.0175, 0.1849, 0.3071], ["N", "2i", 0.1966, 0.2566, 0.5023], ["H", "2i", 0.0556, 0.6429, 0.1957], ["H", "2i", 0.0545, 0.9215, 0.3689], ["H", "2i", 0.0687, 0.6116, 0.8697], ["H", "2i", 0.2123, 0.9789, 0.519], ["H", "2i", 0.2531, 0.7214, 0.4109], ["H", "2i", 0.251, 0.2458, 0.5988], ["H", "2i", 0.334, 0.5521, 0.5735], ["H", "2i", 0.3829, 0.8154, 0.6358], ["H", "2i", 0.36, 0.4323, 0.8526], ["H", "2i", 0.4181, 0.2695, 0.2898], ["H", "2i", 0.4404, 0.6263, 0.0482], ["H", "2i", 0.5418, 0.3465, 0.7749], ["H", "2i", 0.4304, 0.0781, 0.259], ["H", "2i", 0.4849, 0.8188, 0.9165], ["Cd", "2i", 0.1459, 0.963, 0.8677], ["C", "2i", 0.0167, 0.4248, 0.2262], ["C", "2i", 0.0627, 0.33, 0.3166], ["C", "2i", 0.0865, 0.5656, 0.2634], ["C", "2i", 0.0816, 0.0022, 0.4586], ["C", "2i", 0.0997, 0.146, 0.4198], ["C", "2i", 0.1758, 0.3768, 0.4406], ["C", "2i", 0.2002, 0.6106, 0.3868], ["C", "2i", 0.247, 0.5173, 0.4781], ["C", "2i", 0.359, 0.2069, 0.8495], ["C", "2i", 0.4635, 0.3481, 0.8586], ["C", "2i", 0.4878, 0.8202, 0.7248], ["O", "2i", 0.2711, 0.1475, 0.7389], ["O", "2i", 0.3552, 0.1512, 0.9545], ["O", "2i", 0.3897, 0.8081, 0.8344], ["Cl", "2i", 0.1417, 0.8746, 0.0927]], "relaxed_in": "r²SCAN+rVV10", "starting_structure": "a measured one from the Crystallography Open Database"}, "values": {"r²SCAN_gap_without_the_coupling_eV": 3.9, "r²SCAN_gap_with_the_coupling_eV": 3.9, "valence_top_at": "near k = (0.29, −0.37, 0.5)", "conduction_bottom_at": "zone-boundary point k = (0, 0.5, −0.5)", "valence_spin_splitting_meV": 0, "valence_spin_splitting_coefficient_α_eV_Å": 0, "conduction_spin_splitting_meV": 0, "conduction_spin_splitting_coefficient_α_eV_Å": 0}, "ground_state": {"method": "r²SCAN+rVV10", "program": "dft", "energy_above_hull_meV_per_atom": 135, "magnetic_order": "none"}, "notes_on_the_results": {"notes": ["Without the coupling, neither edge is a threefold level that lies clear of the other bands, so no split-off energy is given.", "The remaining notes are on the crystal's structure and ground state.", "Its volume ends 6% smaller than in the measured structure from which it began. The calculation leaves out thermal and zero-point expansion."]}, "run_times": {"this_property": ["r²SCAN single point, 2 runs (64 atoms): 13 s (18 k-points) and 24 s (64 k-points) on 16 vCPUs (AMD EPYC).", "r²SCAN single point with band energies, 2 runs (64 atoms, 18 k-points): 26 s (bands at 45 k-points) and 31 s (bands at 79 k-points) on 16 vCPUs (AMD EPYC).", "r²SCAN+SOC single point with band energies (64 atoms, 18 k-points, with a search for the band edges over many further k-points): 45 s on 16 vCPUs (AMD EPYC).", "Together these used 37 vCPU-minutes."]}}